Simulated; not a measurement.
{"formula": "Tl2ReCl2F4", "space_group": "C2/m", "property": "refractive index and optical absorption", "method": {"name": "r²SCAN+rVV10 by independent particles, moved to HSE06's gap, without excitons, local fields, phonons or spin–orbit coupling", "program": "dft", "known_error": "We have no test on magnets, and in our tests on 54 other crystals with direct gaps over 1.2 eV, it missed the refractive index measured below the gap by 3% on average."}, "notes": ["In a magnet one shift for all transitions is crude, and those within an ion's own shell, which colour many such crystals, are missing. With Tl, spin–orbit coupling could lower the edge by anything from almost nothing to about 1.2 eV, and no value from this spectrum is corrected for that. If p, d or f levels of Tl and Re form a band edge, spin–orbit coupling mixes them, which can brighten a weak or forbidden transition, though not one that parity forbids, and can shrink the spread between polarisations.", "Spin–orbit coupling, which is left out, may change the gap and this spectrum.", "The onsets share the error of HSE06's gap. In our one test on a magnet of a 4d or 5d metal HSE06's gap was about 2 eV wider than the measured one, and in 44 magnetic insulators of 3d metals it missed by 0.7 eV on average.", "The remaining notes are on the crystal's structure and ground state.", "Without a U, the gap in r²SCAN+rVV10 of a compound with moments on an open d shell can be several times too narrow.", "With spin–orbit coupling a gap in r²SCAN+rVV10 is usually too narrow, so it needn't be nearer the real one than the gap without.", "The magnetic orders were compared without spin–orbit coupling, which is strong on Re, and can change which is lowest.", "r²SCAN+rVV10 can choose the wrong magnetic order, or give one to a crystal that really has none."], "caution": "Some of these results are doubtful; see the notes after them.", "structure": {"cell": {"a": 11.283, "b": 6.277, "c": 4.996, "beta": 93.34}, "sites": [["Tl", "4i", 0.3627, 0, 0.3008], ["Re", "2a", 0, 0, 0], ["Cl", "4i", 0.181, 0, 0.7862], ["F", "8j", 0.0627, 0.2317, 0.2302]], "relaxed_in": "r²SCAN+rVV10", "starting_structure": "a calculated one from the Alexandria database"}, "values": {"refractive_index_at_long_wavelengths": 1.91, "electronic_permittivity": 3.64, "refractive_index_at_589_nm": 1.95, "refractive_index_at_589_nm_by_polarisation": {"at 25° from c": 1.88, "along b": 1.93, "at 22° from a": 2.04}, "birefringence_at_long_wavelengths": 0.145, "birefringence_at_589_nm": 0.161, "abbe_number": 30, "onset_of_direct_absorption_at_1_per_μm_eV": 3.74, "onset_above_band_gap_eV": 0.41, "onset_of_direct_absorption_at_10_per_μm_eV": 5.29, "direct_absorption_at_589_nm_per_μm": 0, "efficiency_of_an_ideal_solar_cell_0.5_μm_thick_by_direct_absorption_percent": 0.7}, "ground_state": {"method": "r²SCAN+rVV10", "program": "dft", "energy_above_hull_meV_per_atom": 32, "magnetic_order": "antiferromagnetic"}, "notes_on_the_results": {"notes": ["Every transition is moved up by 1.40 eV, which makes the least direct gap 3.41 eV, as in HSE06. The band gap in HSE06 is 3.34 eV, and without phonons nothing is absorbed between the two.", "The transition across r²SCAN+rVV10's least direct gap is forbidden or nearly so: its Kane energy 2|p|²/m is under 0.01 eV. No transition at that point up to 3.0 eV higher has a mean Kane energy of 1 eV.", "Direct absorption that is under 1 per μm, but can still matter in a thick piece, begins at the least direct gap of 3.41 eV.", "Some polarisation reaches 1 per μm at 3.41 eV, but from 3.54 to 3.72 eV none does, and only at 3.86 eV do they all. The first polarisation lies at 6° from c and the last along c, 7° apart. In between, the strongest absorption falls back to 0.01 per μm, at 3.62 eV.", "Up to 10 eV, the mean ε₂, smoothed by 0.1 eV, has peaks of 0.36 at 3.9 eV, 1.3 at 5.6 eV, 4.2 at 6.7 eV and 7.2 at 7.7 eV.", "A weaker band lies below the main absorption, and the onset at 1 per μm may be either's.", "The remaining notes are on the crystal's structure and ground state.", "The crystal's strongest bonds, judged by their lengths, formed layers before its relaxation, and now form a three-dimensional network."]}, "run_times": {"this_property": ["HSE06 single point with band energies (18 atoms, 30 k-points, bands at 6 k-points, spin-polarised): 70 s on 16 vCPUs (Intel Xeon).", "r²SCAN+rVV10 single point with independent-particle optics (18 atoms, 120 k-points, 162 bands, k·p interpolation between the k-points, spin-polarised): 83 s on 16 vCPUs (Intel Xeon).", "r²SCAN+rVV10 single point with independent-particle optics (18 atoms, 120 k-points, 1 k-point for the optics, 39 empty bands, spin-polarised): 59 s on 16 vCPUs (Intel Xeon).", "Together these used 57 vCPU-minutes."]}}